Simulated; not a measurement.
{"formula": "LaZr5", "space_group": "P-6m2", "property": "optical response and colour of a metal", "method": {"name": "r²SCAN", "program": "dft", "known_error": "In our tests on 21 metals, its reflectance near 633 nm missed the measured one by 4 percentage points in the median, but by 19 to 28 in copper, TiN and AuAl₂, and in an earlier test by 38 in VN."}, "notes": ["The spectrum is that of independent particles, without local fields or spin–orbit coupling. The free electrons' damping isn't calculated, but taken as 0.1 eV. The transitions between bands are smeared by 0.1 eV, and their lifetimes, which would smooth peaks and dips, are left out.", "A reflectance is a flat surface's at normal incidence, and the colour is that of its mirror reflection in daylight. They and ε are means over polarisations. The film is free-standing and has that mean ε, and the sunlight is AM1.5G. The sphere is far smaller than the wavelength, and a value for a range is a mean over photon energy.", "r²SCAN misplaces the f levels of La, so the transitions from or to them are unreliable.", "The lowest plasmon is taken as the first energy at which ε₁ rises through zero with an ε₂ under 2, or under 5 if that zero is sharp. The strongest peak of energy loss can lie far higher. Over 8 eV ε₁ often grazes zero, so the plasmon can be many eV wide, and another zero could have counted. Its energy hasn't been tested against measurement."], "structure": {"cell": {"a": 3.289, "c": 16.07}, "sites": [["La", "1a", 0, 0, 0], ["Zr", "1d", "1/3", "2/3", 0.5], ["Zr", "2g", 0, 0, 0.3403], ["Zr", "2h", "1/3", "2/3", 0.1848]], "relaxed_in": "r²SCAN", "starting_structure": "a calculated one from the Alexandria database"}, "values": {"unscreened_plasma_energy_of_free_electrons_eV": 3.09, "least_unscreened_plasma_energy_over_polarisations_eV": 2.26, "polarisation_of_plasmon_and_onset": "across c", "lowest_plasmon_eV": 9.77, "interband_onset_eV": null, "reflectance_percent": {"450 nm": 61, "550 nm": 64, "633 nm": 66, "650 nm": 66}, "permittivity_at_633_nm": {"ε1": -9.8, "ε2": 27}, "interband_ε2": {"0.5 eV": 75, "0.75 eV": 74, "1 eV": 63, "1.25 eV": 53, "1.5 eV": 40, "2 eV": 26, "3 eV": 15, "5 eV": 6.4}, "plasmonic_quality_−ε1/ε2_at_633_nm": 0.36, "colour_CIELAB": {"L*": 84, "a*": 0, "b*": 2, "C*": 2}, "sunlight_absorbed_by_an_opaque_piece_percent": 33, "daylight_through_a_10_nm_film_percent": 17, "width_of_hyperbolic_range_eV": 0.0, "absorption_of_a_small_sphere_in_water_um2_per_um3": {"400 to 700 nm": 12, "700 to 1350 nm": 3.3}, "mean_interband_ε2_from_800_to_2500_nm": 60}, "ground_state": {"method": "r²SCAN", "program": "dft", "energy_above_hull_meV_per_atom": 96, "magnetic_order": "none"}, "notes_on_the_results": {"notes": ["The free electrons' plasma energy is 3.09 eV (3.4 across c and 2.3 along c). The plasmon is given for light polarised across c, where the crystal conducts best. That polarisation's ε₁ first rises through zero at 0.54 eV, but with an ε₂ of 71 that is too damped to count as a plasmon. The lowest zero that is sharp, or has little loss, is the plasmon at 9.77 eV.", "For light polarised across c, the ε₂ of the transitions between bands is already over 1 at 0.3 eV, the lowest energy that is looked at, so no onset is given. A clear window, in which it stays under 1 just above the plasmon, is looked for only where the plasmon lies under 5 eV.", "At 633 nm, by axis, ε is −4.9 + 27i across c and −20 + 28i along c. Depending on the polarisation, it reflects 62% across c and 73% along c, a contrast of 12 points by the unrounded values.", "The absorption of a small sphere of it in water has no strong, clear peak between 0.5 and 5 eV, but rises to 83 μm² per μm³ by 5 eV. The sphere's plasmon needs ε₁ near −3.5 and a small ε₂.", "From 0.75 eV to 1.09 eV, ε₁ is negative for one polarisation and positive for another. But to count as hyperbolic it has to be larger in size than ε₂ in both, and no such range is 0.05 eV wide. Within that stretch it comes nearest at 1.00 eV, where ε is −6.0 + 52i across c and 11 + 89i along c."]}, "run_times": {"this_property": ["r²SCAN single point with independent-particle optics (6 atoms, 507 k-points, 117 bands, k·p interpolation between the k-points): 77 s on 4 vCPUs (AMD EPYC)."]}}